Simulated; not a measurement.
{"formula": "YCr2Fe10", "space_group": "Immm", "property": "orbital make-up of the electronic states", "method": {"name": "r²SCAN, with Löwdin's projections of the states", "program": "our DFT code", "known_error": "In our tests on 61 crystals, our DFT code and VASP agreed within 0.05 eV on a centre and 1 point on a share nine times in ten, but another choice of orbitals often changes a share by 10 to 60% of itself, and typically moves a centre by 0.1 eV, or by 0.3 for an early metal's d and 0.7 for a metal's p."}, "notes": ["Our DFT code projects the states on free atoms' orbitals, made orthogonal by Löwdin's method, and our own script averages over energy, so counts and shares are approximate.", "A shell's centre is the mean energy of the middle 80% of its filled states, over all its element's atoms, and its marks are the means around their 10% and 90% points. Its count includes its share of the bonds, so a formally empty shell has one too.", "Energies are from the Fermi level, and states are counted down to −12 eV, or −17 for Y 4d and Cr 3d. A shell may have gaps between its marks, so its centre is a mean and needn't be a level. Weight in a distant band can pull a mark far out, and the centre too.", "Densities of states are of both spins, and are converged to about 5%, except beside narrow peaks and in dips. Those at the Fermi level are averaged over about 0.1 eV, so beside a steep edge they take in its tail.", "The rest of the states lies in shells that aren't named, such as most elements' outer s, or in no orbital, as between the atoms. Most metals' empty p shells aren't projected on, so their neighbours' counts and shares take in part of that weight.", "The d shell of Y is wide enough to take in part of the neighbours' states, so its weight in the filled states and at the Fermi level can be too high.", "The remaining notes are on the crystal's structure and ground state.", "r²SCAN puts the magnetic metals Cr, Fe and Co too low in energy beside many of their compounds, so one that has been made can seem unstable, most of all where that element is among its competing phases.", "r²SCAN can give a metal moments that are too large, or that the real one lacks, and can choose the wrong order."], "caution": "The crystal's structure or ground state is in some doubt; see the notes after the results.", "structure": {"cell": {"a": 4.821, "b": 8.473, "c": 8.472}, "sites": [["Y", "2a", 0, 0, 0], ["Cr", "4i", 0, 0, 0.369], ["Fe", "4g", 0, 0.3555, 0], ["Fe", "4h", 0, 0.2936, 0.5], ["Fe", "4j", 0.5, 0, 0.2312], ["Fe", "8k", 0.25, 0.25, 0.25]], "relaxed_in": "r²SCAN", "starting_structure": "a calculated one from the Materials Project"}, "values": {"filled_shells": {"Y 4d": {"electrons_per_atom": 2.4, "centre_eV": -2.33, "lower_mark_eV": -4.8, "upper_mark_eV": -0.6}, "Cr 3d": {"electrons_per_atom": 5.1, "centre_eV": -2.02, "lower_mark_eV": -3.9, "upper_mark_eV": -0.5}, "Fe 3d": {"electrons_per_atom": 6.7, "centre_eV": -2.48, "lower_mark_eV": -4.3, "upper_mark_eV": -0.8}}, "states_at_the_fermi_level_per_eV_per_atom": 0.51, "mean_states_per_eV_per_atom_in_ranges_from_the_fermi_level": {"−1.5 to 0 eV": 1.37, "−0.3 to 0 eV": 0.66, "0 to 0.3 eV": 0.56, "0 to 1.5 eV": 0.75}, "shares_at_the_fermi_level_percent": {"Fe 3d": 57, "Cr 3d": 19, "Y 4d": 4, "the rest": 20}, "states_at_the_fermi_level_per_eV_per_atom_of_its_element": {"Y 4d": 0.26, "Cr 3d": 0.62, "Fe 3d": 0.38}}, "ground_state": {"method": "r²SCAN", "program": "our DFT code", "energy_above_hull_meV_per_atom": 104, "magnetic_order": "ferrimagnetic"}, "notes_on_the_results": {"notes": ["Within 1.5 eV of the Fermi level the density of states, per eV and atom and averaged over about 0.1 eV, is highest (1.83) at −1.40 eV. Within 1.5 eV of the Fermi level it is lowest (0.50) at +0.05 eV.", "The remaining notes are on the crystal's structure and ground state.", "In its magnetic order, a distortion shifts atoms by up to 0.05 Å, which is averaged out in the structure that is given."]}, "run_times": {"this_property": ["Our DFT code, r²SCAN single point with density of states (13 atoms, 9×9×9 k-mesh, 16×16×16 k-mesh for the density of states, spin-polarised): 7.1 min on 16 vCPUs (AMD EPYC)."]}}